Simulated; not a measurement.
{"property": "XPS core-level shifts at a defect", "host": "rutile SnO₂", "formula": "SnO2", "space_group": "P4_2/mnm", "defect": "a vacancy of Sn next to an interstitial H", "symbol": "v_Sn–H_i(-3)", "charge": -3, "series": ["Core-level shifts of the host's atoms around an interstitial guest next to a vacancy of Sn in rutile SnO₂"], "method": "Every value is calculated by DFT, and not measured, in the plane-wave PAW program VASP 6.6.1. The cell has 120 sites, on a lattice from r²SCAN in our DFT code, with one mean-value k-point, a cutoff of 410 eV and the PAW files H, O and Sn_d. The start is the lowest state of this charge in an earlier search of many sites, shapes and spins, in r²SCAN and HSE06. Its relaxation is in the meta-GGA r²SCAN, as a closed shell. That state's bonds, charges and core levels are used to choose at most three atoms, within 5.5 Å of the defect. On that structure, r²SCAN, the screened hybrid HSE06 and the GGA PBEsol give each one's binding energy as the difference of two total energies (ΔSCF), without and with a whole core hole. Its electron leaves the cell, the valence electrons relax, and the atoms and the other core electrons are held. The hole has no spin, and there is no spin–orbit coupling. Such an energy holds a constant of the PAW file, so only its shift is given, from a reference in the same supercell. Our own code aligns each cell with the perfect one by its far atoms' core levels, and takes out the potential of a charged defect's images, as Kumagai and Oba's point charges (Phys. Rev. B 89, 195205) in the crystal's calculated static permittivity. Bader charges are from critic2, with the smooth valence density summed in the whole density's basins, so they can differ from all-electron ones. The warm-ups start from neutral atoms' density, which in a charged cell draws a harmless warning from VASP's mixer (BRMIX).", "definitions": "A positive shift is to a higher binding energy. It's that between two peaks of one sample, with one Fermi level, in the limit of few defects. A defect that moves the Fermi level also moves all the peaks together, which isn't counted. A charged defect's own potential is counted, with no screening by free carriers or by a nearby defect of the other sign. The initial-state part is from the Kohn–Sham core level in the ground state, and the screening part is the rest, which is negative where the electrons screen the hole better than at the reference. The final state is the one that an SCF with a closed shell reached, and there are no satellites, widths or intensities. Few atoms lie beside a dilute defect, so a shift doesn't show that its peak could be seen. A small v is a vacancy.", "lab_check": "This method missed its lab check, whose mark was a mean miss of 25%. On 36 shifts of a host's atom with one or two known bonds changed, r²SCAN's mean miss was 0.63 eV, or 56% of the measured shifts' mean size (59% in HSE06 and 52% in PBEsol). Of the 34 that were measured at 0.3 eV or more, it gave 33 the right sign and 1 almost no shift, but it gave the smaller shift of Si–H in silicon the wrong sign. All are lines of O, C, Si, Ge or As, so no metal's line was checked, and none was measured at a lone defect in a bulk crystal. They are of the same bond at a surface, at an interface or in a film, where its strain, screening and charge differ. Our shift was too large in 13 of the 14 where our defect was charged (mostly O–H), and too small in 15 of the 22 where it was neutral. On 6 shifts between two forms of a guest, mostly in heavily doped or implanted samples, r²SCAN's mean miss was 2.55 eV (89%), with every sign right. Most of that miss is from two shifts in SiO₂ between forms of opposite charge, which it made about 2.5 times too large.", "known_error": "In our tests in r²SCAN, a cell about twice as large moved 35 shifts at 16 charged defects by a mean 0.02 eV (1.5% of their mean size) and at most 0.08, and 12 shifts at 6 neutral ones by a mean 0.04 eV (6%) and at most 0.15, at a deep defect in silicon. A cutoff of 600 eV with harder PAW files for the light elements moved 20 shifts by a mean 0.01 eV (0.7%). Like atoms' core levels in the perfect cells differ by up to 0.04 eV, and mostly by under 0.01, so a shift of under 0.1 eV means little. Searching 61 defects again, with three times the random moves, found a lower state at 7 of their 183 stable charges (4%).", "notes": ["H has no core level."], "lines": [{"line": "O 1s", "atom": "O2", "which": "an O that is bonded to H, and is on or near a site of its own, 1.0 Å from the nearest part of the defect", "neighbours_in_r²SCAN": "1 H at 0.99 Å and 2 Sn at 2.05 to 2.09 Å", "Bader_charge_in_r²SCAN_e": -1.33, "against": "the line of O in the perfect crystal", "shift_eV": {"r²SCAN": 0.17, "HSE06": 0.14, "PBEsol": 0.11}, "agreement_between_methods": "The three methods agree on the sign. They span 0.06 eV, or 43% of their mean size.", "parts_in_r²SCAN_eV": {"initial_state": -0.55, "screening": 0.72}, "alignment_and_images_included_in_r²SCAN_eV": -1.14, "reference_sites_in_r²SCAN": [{"neighbours": "3 Sn at 2.06 to 2.07 Å", "Bader_charge_e": -1.29}]}, {"line": "O 1s", "atom": "O7", "which": "of the O at and around the defect, the one with the largest initial-state shift, which is on or near a site of its own, 2.2 Å from the nearest part of the defect", "neighbours_in_r²SCAN": "2 Sn at 1.93 to 1.95 Å", "Bader_charge_in_r²SCAN_e": -1.25, "against": "the line of O in the perfect crystal", "shift_eV": {"r²SCAN": -2.62, "HSE06": -2.65, "PBEsol": -2.47}, "agreement_between_methods": "The three methods agree on the sign. They span 0.18 eV, or 7% of their mean size.", "parts_in_r²SCAN_eV": {"initial_state": -2.67, "screening": 0.05}, "alignment_and_images_included_in_r²SCAN_eV": -1.11, "reference_sites_in_r²SCAN": [{"neighbours": "3 Sn at 2.06 to 2.07 Å", "Bader_charge_e": -1.29}]}, {"line": "Sn 3d", "atom": "Sn12", "which": "of the Sn at and around the defect, the one with the largest initial-state shift, which is on or near a site of its own, 3.1 Å from the nearest part of the defect", "neighbours_in_r²SCAN": "6 O at 1.95 to 2.16 Å", "Bader_charge_in_r²SCAN_e": 2.56, "against": "the line of Sn in the perfect crystal", "shift_eV": {"r²SCAN": -1.64, "HSE06": -1.66, "PBEsol": -1.54}, "agreement_between_methods": "The three methods agree on the sign. They span 0.12 eV, or 7% of their mean size.", "parts_in_r²SCAN_eV": {"initial_state": -1.63, "screening": -0.01}, "alignment_and_images_included_in_r²SCAN_eV": -1.08, "reference_sites_in_r²SCAN": [{"neighbours": "6 O at 2.06 to 2.07 Å", "Bader_charge_e": 2.58}]}], "structure_in_r²SCAN": {"shape": "One H lies between the sites, with 1 O at 0.99 Å. A 6-fold site of Sn is empty, 1.16 Å from the H.", "largest_force_eV_per_Å": 0.02, "triplet_above_the_closed_shell_at_this_structure_and_k_point_eV": 2.22, "nearest_and_most_shifted_atoms": {"columns": "atom, x, y and z (Å from the defect's middle), Bader charge (e), and initial-state shift (eV; O 1s and Sn 3d) from its own site in the perfect crystal, or for one of the defect's own atoms from its reference", "rows": ["H1 0.306 -0.307 0.384 +0.71 –", "O2 0.634 -0.641 1.250 -1.33 -0.55", "O3 1.207 1.758 -0.359 -1.20 -2.26", "O4 -1.762 -1.202 -0.359 -1.20 -2.27", "O5 0.670 -0.679 -2.049 -1.25 -2.53", "O6 -1.270 1.281 1.320 -1.24 -2.41", "O7 -1.283 1.293 -2.085 -1.25 -2.67", "Sn8 -0.367 0.369 2.780 +2.57 -1.15", "Sn9 2.081 -2.093 1.200 +2.57 -0.73", "O10 3.033 -1.186 -0.375 -1.30 -0.90", "O11 1.172 -3.041 -0.376 -1.29 -0.89", "Sn12 -0.303 0.302 -3.449 +2.56 -1.63", "O13 1.174 1.745 2.835 -1.30 -0.94", "O14 -1.759 -1.159 2.835 -1.30 -0.94", "Sn15 2.039 -2.046 -2.000 +2.55 -1.15", "Sn16 2.044 2.654 1.184 +2.54 -1.14", "Sn17 -2.641 2.656 1.218 +2.56 -1.15", "Sn18 -2.643 2.655 -1.984 +2.55 -1.22"]}, "primitive_cell_Å": ["0.0000 0.0000 3.2007", "4.7596 0.0000 0.0000", "0.0000 4.7596 0.0000"], "supercell_matrix": [[-2, 2, -1], [2, -1, -2], [-2, -2, 1]], "nearest_image_Å": 12.4}, "run_times": ["r²SCAN relaxation in VASP, with core levels and a triplet's single point (120 atoms): 935 s on 16 vCPUs (AMD EPYC).", "r²SCAN relaxation of the perfect cell in VASP, with core levels (120 atoms): 275 s on 16 vCPUs (AMD EPYC).", "r²SCAN single point in VASP, and its Bader charges in critic2, 2 runs (120 atoms): 148 to 169 s each on 16 vCPUs (AMD EPYC, Intel Xeon).", "r²SCAN single points without a core hole and with each, in VASP, from a semilocal warm-up, 3 runs (120 atoms): 376 to 730 s each on 16 vCPUs (AMD EPYC).", "HSE06 single point without a core hole, in VASP, from a semilocal warm-up, 2 runs (120 atoms): 693 to 1,127 s each on 16 vCPUs (AMD EPYC).", "HSE06 single point with a core hole, in VASP, from a semilocal warm-up, 5 runs (120 atoms): 631 to 1,626 s each on 16 vCPUs (AMD EPYC, Intel Xeon).", "PBEsol single points without a core hole and with each, in VASP, from a semilocal warm-up, 3 runs (120 atoms): 220 to 452 s each on 16 vCPUs (AMD EPYC).", "PBEsol single point without a core hole, in VASP, from a semilocal warm-up (120 atoms): 95 s on 16 vCPUs (Intel Xeon)."]}